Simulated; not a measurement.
{"formula": "LiTlSnTe2", "space_group": "C2/m", "property": "effective masses", "method": {"name": "r²SCAN+rVV10 without spin–orbit coupling or phonons, as the bare bands' conductivity masses, averaged over each edge's carriers at 300 K", "program": "The DFT code and BoltzTraP2 26.3.1", "known_error": "In our tests against HSE06 with spin–orbit coupling, r²SCAN's mean masses were 8% off for the electrons of 12 semiconductors and 13% off for the holes of nine, which were mostly too light."}, "notes": ["A carrier's mass is the harmonic mean over directions.", "The distance to the next band is the least at one k-point, among the states within 0.1 eV of the edge.", "Spin–orbit coupling on its heavy atoms can change the masses markedly.", "Coordinates of k are in the reciprocal axes of the conventional cell.", "The remaining notes are on the crystal's structure and ground state.", "Without spin–orbit coupling, a narrow gap in r²SCAN+rVV10 of a compound of Sb, Te, Hg or Tl can be too wide as well as too narrow.", "With spin–orbit coupling a gap in r²SCAN+rVV10 is usually too narrow, so it needn't be nearer the real one than the gap without."], "structure": {"cell": {"a": 17.018, "b": 4.451, "c": 10.377, "beta": 126.42}, "sites": [["Li", "4i", 0.0652, 0, 0.1846], ["Tl", "4i", 0.1964, 0, 0.6599], ["Sn", "4i", 0.4095, 0, 0.2164], ["Te", "4i", 0.1413, 0, 0.0082], ["Te", "4i", 0.3799, 0, 0.6276]], "relaxed_in": "r²SCAN+rVV10", "starting_structure": "a calculated one from the Alexandria database"}, "values": {"electron_mass_mₑ": 0.25, "electron_masses_by_direction_mₑ": {"along b": 0.16, "at 4° from c": 0.28, "at 4° from the normal to the bc plane": 0.46}, "electron_density_of_states_mass_mₑ": 0.4, "effective_density_of_conduction_states_at_300_K_per_cm3": 6.4e+18, "conduction_bottom_at": "near k = (0.69, 0, −0.47)", "distance_to_the_next_conduction_band_eV": 0.93, "hole_mass_mₑ": 0.45, "hole_masses_by_direction_mₑ": {"at 15° from a": 0.36, "along b": 0.4, "at 15° from the normal to the ab plane": 0.69}, "hole_density_of_states_mass_mₑ": 0.74, "effective_density_of_valence_states_at_300_K_per_cm3": 1.6e+19, "valence_top_at": "near k = (0.13, 0, 0.26)", "distance_to_the_next_valence_band_eV": 0.27}, "ground_state": {"method": "r²SCAN+rVV10", "program": "dft", "energy_above_hull_meV_per_atom": 54, "magnetic_order": "none"}, "run_times": {"this_property": ["r²SCAN+rVV10 single point with band energies, 6 runs (10 atoms, 81 k-points): from 9 s (bands at 50 k-points) to 31 s (bands at 320 k-points) on 16 vCPUs (Intel Xeon), summing to 1.7 min.", "r²SCAN+rVV10 single point with band energies (10 atoms, 81 k-points, bands at 1 k-point): 14 s on 4 vCPUs (Intel Xeon).", "BoltzTraP2, band interpolation and Boltzmann transport (10 atoms, 3 bands, 782 irreducible k-points): 24 s on 4 vCPUs (AMD EPYC).", "Together these used 30 vCPU-minutes."]}}